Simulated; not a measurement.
{"formula": "TmNiGa2", "space_group": "Cmcm", "property": "electric field gradients and quadrupole couplings", "method": {"name": "r²SCAN", "program": "our DFT code", "known_error": "In our tests on 74 crystals, 83 quadrupole couplings of various elements lay typically 10% from the measured ones, and within 25% four times in five, though small ones can be far off."}, "notes": ["The gradients are for atoms at rest. Vzz is the tensor's principal value of largest size. A coupling is the size of eQVzz/h, for the isotope's tabulated quadrupole moment Q (Stone, IAEA, INDC(NDS)-0833, 2021).", "The gradient at Ni is less sure than the known error says. In our repeats of gradients over 0.3 × 10²¹ V/m² that passed our other checks, our DFT code's and VASP's sizes differed by over a quarter at 17 of 48 sites of Ni and 12 of 44 of Ir, against 4% of all others.", "In our tests on five metals of lanthanides with 4f in the core, each relaxed in both codes, our DFT code's and VASP's gradients at atoms other than the lanthanide and Pt differed by up to a quarter, and small ones and their asymmetries by more.", "Any hyperfine field from the 4f moments of Tm is left out.", "The remaining notes are on the crystal's structure and ground state.", "Tm is calculated as trivalent, with its 4f electrons held in the core, so their moment and levels are left out. Its PAW file is pslibrary's, regenerated with an added f projector that was set by agreement with VASP."], "caution": "Some of these results are doubtful; see the notes after them.", "structure": {"cell": {"a": 4.073, "b": 9.854, "c": 6.556}, "sites": [["Tm", "4c", 0, 0.0734, 0.25], ["Ni", "4c", 0, 0.7908, 0.25], ["Ga", "8f", 0, 0.3575, 0.0536]], "relaxed_in": "r²SCAN", "starting_structure": "a calculated one from the Materials Project"}, "values": {"sites": {"Tm": {"Vzz_1e21_V_per_m2": null}, "Ni": {"Vzz_1e21_V_per_m2": 3.17, "asymmetry": 0.56, "isotope": "61Ni", "quadrupole_coupling_size_MHz": 12.4, "highest_NQR_line_MHz": 6.53}, "Ga": {"Vzz_1e21_V_per_m2": 6.08, "asymmetry": 0.07, "Vzz_axis": "along b", "isotope": "69Ga", "quadrupole_coupling_size_MHz": 25.1, "highest_NQR_line_MHz": 12.6}}}, "ground_state": {"method": "r²SCAN", "program": "our DFT code", "energy_above_hull_meV_per_atom": 0, "magnetic_order_without_4f_moments": "none"}, "notes_on_the_results": {"notes": ["In 10²¹ V/m², Vzz comes out as −10.6 (asymmetry 0.94) at Tm. That isn't given as a value, since the 4f electrons are frozen as a round shell, which leaves out their own gradient.", "Among the atoms of Ga, Vzz lies along 2 different directions.", "By Löwdin's projections, Ga's p orbital along the axis of Vzz holds 0.73 electrons, and the two across it 0.85 each on average. These counts move charge from anions to cations, so they compare only between sites with like neighbours, and to about 0.03 electron. In our tests an imbalance of under 0.2 electron followed the gradient poorly.", "At Ni, a coarser mesh of k-points may change the gradient by up to a quarter, or by 0.04 × 10²¹ V/m² where it is small.", "Where the asymmetry is near 1, Vzz's sign and axis say little.", "The remaining notes are on the crystal's structure and ground state.", "Learned potentials relaxed some other structures of this formula and put them higher, and DFT didn't calculate them, so one may still be lower."]}, "run_times": {"this_property": ["Our DFT code, r²SCAN single point with electric field gradients, 2 runs (8 atoms): 13 s (1,536 k-points) and 23 s (3,240 k-points) on 16 vCPUs (AMD EPYC).", "Our DFT code, r²SCAN single point (8 atoms, 750 k-points): 31 s on 4 vCPUs (AMD EPYC).", "Together these used 12 vCPU-minutes."]}}